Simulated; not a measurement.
{"formula": "K4Ru2OCl10", "space_group": "I4/mmm", "property": "quasiparticle band gap", "method": {"name": "G₀W₀ from r²SCAN, without phonons or spin–orbit coupling, but for the values that name the coupling", "program": "dft", "known_error": "In our tests on nine compounds of Fe, Co, Ni, Ru or Pt without moments, whose gaps are under 3 eV, G₀W₀ from r²SCAN missed the measured gap by 0.25 eV on average, and was usually too wide."}, "notes": ["For the gap with spin–orbit coupling, each band edge is moved as the coupling moves it in r²SCAN.", "Excitons absorb light below this gap: by some tens of meV in a covalent semiconductor, by up to several tenths of an eV in an oxide, and by 1 to 4 eV where molecular ions or separate groups, such as NO₂⁻ or VO₄³⁻, hold them.", "The DFT code gives the quasiparticle levels, and our own scripts extrapolate them in plane waves and k-points and interpolate them onto a denser mesh of k-points.", "Coordinates of k are in the reciprocal axes of the conventional cell."], "caution": "Some of these results are doubtful; see the notes after them.", "structure": {"cell": {"a": 7.055, "c": 16.827}, "sites": [["K", "4c", 0, 0.5, 0], ["K", "4d", 0, 0.5, 0.25], ["Ru", "4e", 0, 0, 0.1059], ["O", "2a", 0, 0, 0], ["Cl", "4e", 0, 0, 0.2436], ["Cl", "16m", 0.2381, 0.2381, 0.114]], "relaxed_in": "r²SCAN+rVV10", "starting_structure": "a calculated one from the Materials Project"}, "values": {"band_gap_eV": 2.29, "gap_type": "indirect, but nearly direct", "valence_top_at": "zone-boundary point k = (0.5, 0.5, 0.5)", "conduction_bottom_at": "zone-boundary point k = (0.5, 0, 0.5)", "least_direct_gap_eV": 2.31, "least_direct_gap_at": "zone-boundary point k = (0.5, 0.5, 0)", "numerical_error_eV": 0.06, "quasiparticle_weight_at_valence_top": 0.69, "quasiparticle_weight_at_conduction_bottom": 0.69, "gap_between_the_same_states_in_r²SCAN_eV": 0.77, "gap_between_the_same_states_with_bare_exchange_eV": 8.4, "band_gap_with_spin_orbit_eV": 2.24, "least_direct_gap_with_spin_orbit_eV": 2.26}, "ground_state": {"method": "r²SCAN+rVV10", "program": "dft", "energy_above_hull_meV_per_atom": 0, "band_gap_eV": 0.75, "magnetic_order": "none"}, "notes_on_the_results": {"notes": ["G₀W₀ starts from r²SCAN without rVV10, whose gap on this structure is 0.75 eV.", "Other k-points, in another valley or along a flat band, lie so near an edge in energy that whether the gap is direct is too close to tell. Taken at face value, the conduction band is 0.01 eV higher at the zone-boundary point k = (0.5, 0.5, 0) than at the zone-boundary point k = (0.5, 0, 0.5).", "In r²SCAN+rVV10 the conduction-band bottom is at the zone-boundary point k = (0.5, 0.5, 0), where G₀W₀'s band is too near its own bottom to tell which is lower.", "On 32 k-points, with the screening and the empty bands cut off at 100 eV, G₀W₀'s gap is an unconverged 2.26 eV. Extrapolating the mesh, from 16 and 32 points, changes that by 0.00 eV. Extrapolating the basis, by runs with harder PAW files and cutoffs of up to 260 eV on a coarser mesh, and by a remainder that is fitted to higher cutoffs in small cells, changes it by +0.03 eV. An edge lies between the mesh's points, where the correction is interpolated. The numerical error is about ±0.06 eV, mostly from the basis.", "G₀W₀ more than doubles r²SCAN's gap, so it depends more than usual on that start. In our tests on 14 such crystals, a start from HSE06 gave 0.1 to 1.3 eV more, with a median of 0.45."]}, "run_times": {"this_property": ["G₀W₀@r²SCAN quasiparticle energies with their ground state, 3 runs (17 atoms): from 20 s (16 k-points, 1,023 bands, 100 eV screening cutoff) to 50 s (32 k-points, 1,023 bands, 100 eV screening cutoff) on 16 vCPUs (Intel Xeon), summing to 1.9 min.", "G₀W₀@r²SCAN quasiparticle energies with their ground state, 2 runs (17 atoms, 4 k-points): 59 s (1,023 bands, 100 eV screening cutoff) and 1.9 min (1,095 bands, 105 eV screening cutoff) on 4 vCPUs (Intel Xeon).", "G₀W₀@r²SCAN quasiparticle energies with their ground state (17 atoms, 4 k-points, 4,058 bands, 260 eV screening cutoff): 1.9 min on 60 vCPUs (Intel Xeon).", "r²SCAN single point, 2 runs (17 atoms): 10 s (32 k-points) and 21 s (147 k-points) on 4 vCPUs (AMD EPYC).", "r²SCAN single point with band energies (17 atoms, 75 k-points, bands at 36 k-points): 9 s on 16 vCPUs (AMD EPYC).", "r²SCAN single point with band energies (17 atoms, 75 k-points, bands at 14 k-points): 19 s on 4 vCPUs (AMD EPYC).", "r²SCAN+SOC single point with band energies (17 atoms, 32 k-points, with a search for the band edges over many further k-points): 45 s on 16 vCPUs (Intel Xeon).", "r²SCAN single point with band energies (17 atoms, 75 k-points, bands at 2 k-points): 14 s on 4 vCPUs (Intel Xeon).", "r²SCAN+rVV10 single point with band energies (17 atoms, 75 k-points, bands at 2 k-points): 30 s on 4 vCPUs (Intel Xeon).", "Together these used 3.0 vCPU-hours."]}}